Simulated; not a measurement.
{"formula": "Cu6ZrWS8", "space_group": "F-43m", "property": "lattice thermal conductivity", "of": {"temperature_K": 600}, "method": {"name": "the phonons' Boltzmann equation with three-phonon, four-phonon and isotope scattering, and wave-like tunnelling between branches, on forces from r²SCAN", "program": "The DFT code, phono3py 4.13 and FourPhonon 1.3, with our own scripts for the force constants", "known_error": "In our tests near 300 K, some in PBEsol, crystals that were too anharmonic for this method or had imaginary modes came out at 0.3 to 4 times the measured value."}, "notes": ["The crystal is taken as perfectly ordered, and any mixing of its elements on one kind of site, as in a solid solution, would usually lower the conductivity, and greatly if their masses differ widely.", "An element's sites are numbered in the order in which the structure lists them.", "Wavevectors q are in the reciprocal axes of the conventional cell.", "The values leave out spin–orbit coupling.", "The remaining notes are on the crystal's structure and ground state.", "r²SCAN puts Cu's and Ag's filled d levels too high, so such a compound's gap is typically 0.6 to 1.1 eV too narrow, and can close."], "caution": "Some of these results are doubtful; see the notes after them.", "values": {"conductivity_W_per_m_K": null}, "structure": {"cell": {"a": 10.996}, "sites": [["Cu", "24f", 0.2539, 0, 0], ["Zr", "4a", 0, 0, 0], ["W", "4b", 0.5, 0.5, 0.5], ["S", "16e", 0.1258, 0.1258, 0.1258], ["S", "16e", 0.6185, 0.6185, 0.6185]], "relaxed_in": "r²SCAN", "starting_structure": "a calculated one, made by putting other elements into a structure from the Materials Project or the Crystallography Open Database and relaxing it with the learned potential PET-OMat"}, "ground_state": {"method": "r²SCAN", "program": "dft", "energy_above_hull_meV_per_atom": 32, "magnetic_order": "none"}, "notes_on_the_results": {"notes": ["The conductivity isn't settled, since at 600 K the calculated widths of its phonons are on average 10.3% of their frequencies, and we trust this perturbation theory only up to 8%. Without four-phonon scattering, whose calculated rates are unsure once they are so high, the mean width would be 4.9%. The fitted force constants give no imaginary phonon.", "The solution itself came to 1.38 W/(m K), as a mean over directions. That and the figures below may be far off, and count as no values. In our tests, crystals that were too anharmonic mostly came out at 0.4 to 0.9 times their measured conductivities, but CuI at 4 times. The force constants were fitted to the forces in 54 randomly displaced supercells, with Born charges found by perturbation theory with r²SCAN.", "The heat capacity is 1.94 MJ/(m³ K). In displacements as large as classical thermal motion's, the cubic forces are 26% of the harmonic ones. The strongest bonds set that figure, which says little of a loosely held atom. Over all the modes, most of which carry little heat, the phonons' widths are on average 10.3% of their frequencies, and would be 4.9% without four-phonon scattering. Four-phonon collisions make 19% of the scattering of those that carry the heat.", "Half of the heat is carried by phonons below 34 cm⁻¹, and nine tenths below 59, in a spectrum that reaches 439 and whose widest gap runs from 272 to 382. Half is carried by free paths of over 29 nm, in modes that hold 0.34% of the heat capacity. Half is carried by phonons that are faster than 2.2 km/s, and half by those that live longer than 9.0 ps. These medians follow whichever modes still carry the heat, so more scattering can raise them.", "By frequency, 14% of the heat is carried below 20 cm⁻¹, and from there, in steps of 10 cm⁻¹, the shares are 33, 18, 13, 11 and 5%, with 5% above 70. By branch, counted from the lowest at each wavevector, the first 6 carry 35, 30, 19, 1, 1 and 10%, and the other 42 together 4%.", "These are the 8 modes with the largest shares of the heat on this mesh of 343 wavevectors, each with its number of equivalent wavevectors, its frequency, speed and lifetime, and their joint share: branch 1 at q = (1/7, 1/7, 1/7), ×8, 20 cm⁻¹, 2.6 km/s, 39 ps, 11.9%; branch 2 at q = (1/7, 1/7, 1/7), ×8, 20 cm⁻¹, 2.6 km/s, 39 ps, 11.9%; branch 2 at q = (2/7, 0, 0), ×6, 18 cm⁻¹, 2.0 km/s, 57 ps, 7.0%; branch 1 at q = (2/7, 0, 0), ×6, 18 cm⁻¹, 2.0 km/s, 57 ps, 7.0%; branch 3 at q = (1/7, 1/7, 1/7), ×8, 29 cm⁻¹, 3.7 km/s, 10 ps, 6.2%; branch 3 at q = (2/7, 0, 0), ×6, 39 cm⁻¹, 4.1 km/s, 9.0 ps, 4.8%; branch 6 at q = (3/7, 1/7, 1/7), ×24, 57 cm⁻¹, 3.0 km/s, 4.1 ps, 3.7%; branch 1 at q = (2/7, 2/7, 0), ×12, 25 cm⁻¹, 2.0 km/s, 16 ps, 3.3%. The modes nearest Γ also stand for the longer waves that the mesh misses, so their shares, and those of the lowest frequencies, depend on the mesh. The four-phonon rates are sampled at random, so the lifetime and share of a mode that is scattered mostly that way can be far off.", "It would be 24% higher without four-phonon scattering, the same with one isotope of each element, and the same by relaxation times, which treat every collision as resisting the flow. Tunnelling between modes gives 15% of it, or 0.20 W/(m K), which is left out of the shares of the heat above. Our own correction for the longest sound waves, which phono3py's mesh samples poorly, gives 19% of the conductivity. In grains of 100 nm, whose walls scatter every phonon, it is 0.99 W/(m K), or 72% as much. That includes 0.20 W/(m K) of tunnelling, which was calculated again with the walls' scattering added to the modes' widths. Of the heat in those grains, tunnelling aside, half is carried below 39 cm⁻¹ and nine tenths below 66, and the lowest three branches carry 78%. Tunnelling isn't calculated again for the mean values without four-phonon scattering and with one isotope of each element, but is held at 0.20 W/(m K).", "By the fitted force constants, the lowest optical mode at Γ is 44 cm⁻¹, with 79% of its kinetic energy on Cu and 21% on S (12% on S1); and the lowest mode of the waves that double the cell, at X, is 41 cm⁻¹, moving the atoms mostly across the wavevector, with 77% of its kinetic energy on Cu and 23% on S (12% on S1 and 11% on S2). A mode can be low because its atoms are heavy, so these shares needn't show which atom is held most loosely.", "At 600 K its phonons are strongly damped. Heat then also shifts their frequencies, which is left out, and can change the value by a third or more.", "A separate calculation of its harmonic spectrum, by frozen waves, found no imaginary mode at its own wavevectors."]}, "run_times": {"this_property": ["Drawing of randomly displaced supercells: 1 s on 4 vCPUs (AMD EPYC).", "r²SCAN single point, 58 runs: from 11 s (64 atoms, 9 k-points) to 39 s (80 atoms, 12 k-points) on 16 vCPUs (AMD EPYC), summing to 21 min.", "r²SCAN DFPT permittivity and Born charges with their ground state (16 atoms, 4×4×4 k-mesh, further k-points of its own for the field's response): 13 s on 16 vCPUs (AMD EPYC).", "phono3py and FourPhonon, phonon Boltzmann transport with three-phonon scattering and randomly sampled four-phonon processes, after a fit of force constants to given forces (16 atoms, 343 three-phonon q-points): 53 s on 16 vCPUs (AMD EPYC).", "Together these used 5.8 vCPU-hours."]}}